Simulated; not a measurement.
{"formula": "BaCaGa", "space_group": "C2/m", "property": "plasma frequency and Fermi velocity", "method": {"name": "r²SCAN", "program": "The DFT code and BoltzTraP2 26.3.1", "known_error": "In our tests on 28 metals, its plasma frequencies missed the measured ones by 13% in the median and were mostly too high, most of all in the magnets Fe and FeSn, at 1.7 and 2.6 times the measured."}, "notes": ["BoltzTraP2 interpolated the bands from 990 irreducible k-points. The sums over the Fermi surface are at 300 K, without spin–orbit coupling. The plasma frequency is Drude's, unscreened. All electrons are taken to have one mean free path λ, which isn't calculated. Correlations that make electrons heavier are left out.", "These are the figures of the magnetic order that is given, and can change much with that order."], "structure": {"cell": {"a": 14.949, "b": 3.92, "c": 7.705, "beta": 105.55}, "sites": [["Ba", "4i", 0.1229, 0, 0.0648], ["Ca", "4i", 0.1332, 0, 0.5633], ["Ga", "4i", 0.4958, 0, 0.3042]], "relaxed_in": "r²SCAN", "starting_structure": "a calculated one from the Alexandria database"}, "values": {"plasma_frequency_eV": 2.64, "rms_fermi_velocity_1e5_m_per_s": 4.36, "resistivity_times_mean_free_path_1e-16_ohm_m2": 33.0, "lowest_plasma_frequency_eV": 1.42, "highest_plasma_frequency_eV": 3.62, "resistivity_times_mean_free_path_along_best_axis_1e-16_ohm_m2": 19.0, "resistivity_times_mean_free_path_along_worst_axis_1e-16_ohm_m2": 94.7}, "ground_state": {"method": "r²SCAN", "program": "dft", "energy_above_hull_meV_per_atom": null, "magnetic_order": "antiferromagnetic"}, "notes_on_the_results": {"notes": ["The plasma frequency is 3.62 eV along b, 2.40 along c and 1.42 normal to the bc plane, with a root mean square of 2.64. On their own k-mesh, these sums have 0.51 states per eV and atom at the Fermi level.", "The resistivity times λ is 19.0 × 10⁻¹⁶ Ω m² along b, 36.2 along c and 94.7 normal to the bc plane, with a harmonic mean of 33.0.", "The remaining notes are on the crystal's structure and ground state.", "The spin density's absolute value adds up to 0.55 μB per formula unit, and the moments within atomic spheres, without their signs, to 0.10. Before it's relaxed, this state lies 1.9 meV per atom below the one without spin, and 1.8 on a finer k-mesh. Another pattern of the spins is too close in energy to rank, so the pattern is in doubt, and with it the bands near the Fermi level. DFT often gives a metal weak moments that the real one lacks, so this one's may not be real.", "The energy above the hull has no value, since the competing phases weren't searched for spins that no one atom holds, which could lower them too."]}, "run_times": {"this_property": ["r²SCAN single point with band energies (12 atoms, 240 k-points, bands at 56 k-points, spin-polarised): 3.3 min on 4 vCPUs (Intel Xeon).", "r²SCAN single point with band energies, 6 runs (12 atoms, 240 k-points, spin-polarised): from 83 s to 5.0 min (both of those: bands at 320 k-points) on 16 vCPUs (Intel Xeon), summing to 17 min.", "BoltzTraP2, band interpolation and Boltzmann transport, 4 runs (12 atoms, 18 bands): from 4 s (56 irreducible k-points) to 20 s (990 irreducible k-points) on 4 vCPUs (AMD EPYC), summing to 36 s.", "Together these used 4.9 vCPU-hours."]}}